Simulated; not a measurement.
{"formula": "La2YNi4Ga2", "space_group": "C2/m", "property": "optical response and colour of a metal", "method": {"name": "r²SCAN", "program": "dft", "known_error": "In our tests on 21 metals, its reflectance near 633 nm missed the measured one by 4 percentage points in the median, but by 19 to 28 in copper, TiN and AuAl₂, and in an earlier test by 38 in VN."}, "notes": ["The spectrum is that of independent particles, without local fields or spin–orbit coupling. The free electrons' damping isn't calculated, but taken as 0.1 eV. The transitions between bands are smeared by 0.1 eV, and their lifetimes, which would smooth peaks and dips, are left out.", "A reflectance is a flat surface's at normal incidence, and the colour is that of its mirror reflection in daylight. They and ε are means over polarisations. The film is free-standing and has that mean ε, and the sunlight is AM1.5G. The sphere is far smaller than the wavelength, and a value for a range is a mean over photon energy.", "r²SCAN misplaces the f levels of La, so the transitions from or to them are unreliable.", "The lowest plasmon is taken as the first energy at which ε₁ rises through zero with an ε₂ under 2, or under 5 if that zero is sharp. The strongest peak of energy loss can lie far higher. Over 8 eV ε₁ often grazes zero, so the plasmon can be many eV wide, and another zero could have counted. Its energy hasn't been tested against measurement."], "values": {"unscreened_plasma_energy_of_free_electrons_eV": 2.95, "least_unscreened_plasma_energy_over_polarisations_eV": 2.32, "polarisation_of_plasmon_and_onset": "in the direction in which the crystal conducts best", "lowest_plasmon_eV": 12.89, "interband_onset_eV": null, "reflectance_percent": {"450 nm": 52, "550 nm": 55, "633 nm": 56, "650 nm": 56}, "permittivity_at_633_nm": {"ε1": -1.7, "ε2": 21}, "interband_ε2": {"0.5 eV": 85, "0.75 eV": 59, "1 eV": 37, "1.25 eV": 25, "1.5 eV": 22, "2 eV": 20, "3 eV": 12, "5 eV": 7.0}, "plasmonic_quality_−ε1/ε2_at_633_nm": 0.08, "colour_CIELAB": {"L*": 79, "a*": 0, "b*": 3, "C*": 3}, "sunlight_absorbed_by_an_opaque_piece_percent": 40, "daylight_through_a_10_nm_film_percent": 24, "width_of_hyperbolic_range_eV": 0.0, "absorption_of_a_small_sphere_in_water_um2_per_um3": {"400 to 700 nm": 17, "700 to 1350 nm": 5.6}, "mean_interband_ε2_from_800_to_2500_nm": 42}, "structure": {"cell": {"a": 9.918, "b": 4.183, "c": 8.299, "beta": 98.84}, "sites": [["La", "4i", 0.3771, 0, 0.6231], ["Y", "2a", 0, 0, 0], ["Ni", "4i", 0.0837, 0, 0.6461], ["Ni", "4i", 0.2627, 0, 0.9145], ["Ga", "4i", 0.3209, 0, 0.2055]], "relaxed_in": "r²SCAN", "starting_structure": "a calculated one from the Open Quantum Materials Database"}, "ground_state": {"method": "r²SCAN", "program": "dft", "energy_above_hull_meV_per_atom": 45, "magnetic_order": "none"}, "notes_on_the_results": {"notes": ["The free electrons' plasma energy is 2.95 eV (3.7 along b, 2.6 perpendicular to the ab plane and 2.3 along a). The plasmon is given for light polarised in the direction in which the crystal conducts best. With the transitions between bands, the lowest plasmon lies at 12.89 eV, where that polarisation's ε₁ rises through zero and ε₂, with the free electrons' part, is 0.74.", "For light polarised in the direction in which the crystal conducts best, the ε₂ of the transitions between bands is already over 1 at 0.3 eV, the lowest energy that is looked at, so no onset is given. A clear window, in which it stays under 1 just above the plasmon, is looked for only where the plasmon lies under 5 eV.", "At 633 nm, by axis, ε is −5.0 + 22i at 39° from c, −3.4 + 18i along b and 3.4 + 22i at 30° from a. Depending on the polarisation, the reflectance runs from 53 to 59%, a contrast of 6 points.", "The absorption of a small sphere of it in water has no strong, clear peak between 0.5 and 5 eV, but rises to 73 μm² per μm³ by 5 eV. The sphere's plasmon needs ε₁ near −3.5 and a small ε₂.", "From 1.26 eV to 2.20 eV, ε₁ is negative for one polarisation and positive for another, and that is the widest of several such stretches. But to count as hyperbolic it has to be larger in size than ε₂ in both, and no such range is 0.05 eV wide. Within that stretch it comes nearest at 1.68 eV, where ε is −4.4 + 17i along b and 5.0 + 20i at 21° from a."]}, "run_times": {"this_property": ["r²SCAN single point with independent-particle optics (9 atoms, 432 k-points, 216-point k-mesh for the optics, 166 bands, k·p interpolation between the k-points): 82 s on 16 vCPUs (AMD EPYC)."]}}